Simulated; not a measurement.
{"formula": "Hf2Cu", "space_group": "I4/mmm", "property": "relaxed structure and ground state", "method": {"name": "r²SCAN+rVV10", "program": "dft", "spin_orbit_shift_from": {"band gap": "r²SCAN+rVV10+SOC", "formation energy": "r²SCAN+rVV10+SOC"}, "in_general": "The crystal is relaxed with density functional theory in a plane-wave PAW code, using r²SCAN+rVV10, with spin. That is r²SCAN, a meta-GGA functional, with the nonlocal rVV10 term for dispersion forces. DFT starts from a learned potential's guess (PET-MAD or PET-OMat) where that lies near the starting structure, and from the starting structure too where the guess goes far. A few collinear magnetic orders are tried wherever a moment survives, and the relaxation keeps the starting symmetry unless such an order lowers it. All this is at 0 K, for perfectly ordered crystals, without zero-point energy, spin–orbit coupling or a Hubbard U.", "caveats": ["In tests, the formation energies of hafnium's oxides and nitrides differed by up to 0.07 eV per atom between programs that used the same functional."]}, "values": {"volume_Å3_per_atom": 18.31, "density_g_per_cm3": 12.71, "formation_energy_eV_per_atom": -0.154, "cohesive_energy_eV_per_atom": 5.99, "band_gap_eV": 0.0, "formation_energy_with_spin_orbit_eV_per_atom": -0.159, "band_gap_with_spin_orbit_eV": 0.0, "magnetic_order": "none"}, "structure": {"cell": {"a": 3.147, "c": 11.093}, "sites": [["Hf", "4e", 0, 0, 0.3442], ["Cu", "2a", 0, 0, 0]], "relaxed_in": "r²SCAN+rVV10", "starting_structure": "a measured one from the Crystallography Open Database", "before_relaxation": {"space_group": "I4/mmm", "cell": {"a": 3.17, "c": 11.133}, "sites": [["Hf", "4e", 0, 0, 0.34], ["Cu", "2a", 0, 0, 0]]}}, "measured": ["Measured at an unlisted temperature: a = 3.170 Å and c = 11.133 Å (Transactions of the Metallurgical Society of AIME 224, 195, 1962; COD 1524980). The relaxed volume is 1.8% smaller. In the measured cell, the relaxed fractional coordinates put every atom within 0.05 Å of its measured place."], "notes_on_the_results": {"notes": ["Relaxed Hf₂Cu: space group I4/mmm, 3 atoms in the primitive cell, 18.31 Å³ per atom, 12.71 g/cm³", "Neighbours: Hf has 4 Cu at 2.82 Å and 9 Hf (4 at 3.05, 4 at 3.15 and 1 at 3.46 Å). Cu has 8 Hf at 2.82 Å and 4 Cu at 3.15 Å [distorted cuboctahedron].", "Formation energy: −0.154 eV per atom, from hcp Hf (space group P6_3/mmc) and fcc Cu (space group Fm-3m).", "Cohesive energy: 5.99 eV per atom, from free atoms. The elements' own are Hf 6.69, Cu 4.13. The calculated values leave out spin–orbit coupling, which lowers the cohesive energy of this crystal by 0.22 eV per atom, to 5.77. That estimate combines the change in its formation energy with those in the elements' own cohesive energies.", "Magnetism: no moments. No lower state came from starting with parallel spins.", "Band gap (r²SCAN+rVV10): none, so it is a metal. The density of states at the Fermi level, averaged over about 0.1 eV, is 0.47 per eV per atom.", "In r²SCAN+rVV10 it is a metal with spin–orbit coupling and without it. The coupling hardly changes the density of states at the Fermi level, though the value then rounds to 0.46.", "In r²SCAN+rVV10 the coupling lowers the formation energy by 0.005 eV per atom, to −0.159."]}, "run_times": {"this_calculation": ["r²SCAN+rVV10 single point, 4 runs (3 atoms): from 3 s (576 k-points, light settings) to 12 s (576 k-points, spin-polarised, light settings) on 4 vCPUs, summing to 35 s.", "r²SCAN+rVV10 relaxation, 2 runs (3 atoms, 6 steps): 25 s (800 k-points) and 88 s (3,888 k-points) on 4 vCPUs (AMD EPYC).", "r²SCAN+rVV10 single point with band energies (3 atoms, 800 k-points, bands at 346 k-points): 9 s on 4 vCPUs (AMD EPYC).", "r²SCAN+rVV10 single point with density of states (3 atoms, 3,087 k-points): 17 s on 4 vCPUs (AMD EPYC).", "r²SCAN+rVV10+SOC single point with density of states (3 atoms, 3,087 k-points): 41 s on 16 vCPUs (AMD EPYC).", "Together these used 23 vCPU-minutes."]}}